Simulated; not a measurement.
{"formula": "MoSeS", "space_group": "R3m", "property": "piezoelectric response", "method": {"name": "r²SCAN+rVV10, from the Berry phases and stresses of strained cells, the Born charges and the vibrations at Γ, at 0 K, with the response to a field in r²SCAN", "program": "dft", "known_error": "In our tests of r²SCAN on three crystals like wurtzite, d₃₃ was 2 to 20% from the measured one, and a soft crystal's coefficients, or those whose electrons' and atoms' parts largely cancel, can be much further off."}, "notes": ["The coefficients are the independent ones of one domain, in Voigt's notation, with x along a and y in the plane of a and b. e is for a held strain, and d for a free crystal."], "caution": "Some of these results are doubtful; see the notes after them.", "structure": {"cell": {"a": 3.241, "c": 19.07}, "sites": [["Mo", "3a", 0, 0, 0], ["Se", "3a", 0, 0, 0.2447], ["S", "3a", 0, 0, 0.4131]], "relaxed_in": "r²SCAN+rVV10", "starting_structure": "a calculated one from the Open Quantum Materials Database"}, "values": {"largest_longitudinal_e_C_per_m2": 0.56, "largest_longitudinal_d_pC_per_N": 8.3, "largest_shear_d_pC_per_N": 8.6, "size_of_hydrostatic_d_pC_per_N": 7.6, "largest_longitudinal_g_mV_m_per_N": 136, "largest_thickness_coupling_k2_percent": 4.9, "largest_shear_thickness_coupling_k2_percent": 3.5, "largest_clamped_film_e31f_C_per_m2": 0.65, "largest_harvesting_figure_GPa": 3.0, "e_C_per_m2": {"e15": 0.09, "e22": -0.54, "e31": 0.03, "e33": 0.37}, "d_pC_per_N": {"d15": 4.7, "d22": -3.4, "d31": -0.3, "d33": 8.3}, "elastic_constants_GPa": {"C11": 209, "C12": 53.6, "C13": 14.3, "C33": 45.3, "C44": 15.1, "C14": 3.6}}, "ground_state": {"method": "r²SCAN+rVV10", "program": "dft", "energy_above_hull_meV_per_atom": 7, "magnetic_order": "none"}, "notes_on_the_results": {"notes": ["The longitudinal e is largest in size along (x, y, z) = (0.00, −0.99, 0.14), at +0.56 C/m². Of that, +0.36 comes from the electrons with the atoms held, and +0.20 from the atoms' shifts, to which the vibration at 209 cm⁻¹ (58% Se, 27% S and 15% Mo, by kinetic energy) gives +0.14.", "A plate's most nearly longitudinal thickness vibration has a coupling k² of up to 4.9%, with the plate's normal along c. Along it, the static permittivity with the cell held is 6.6, and the stiffness against stretching is 45 GPa. A shear thickness vibration's k² is up to 3.5%, with the normal along (x, y, z) = (0.00, 0.48, 0.88). Its motion is along (x, y, z) = (0.00, −0.44, 0.90), with an e of 0.30 C/m² in size and a stiffness at zero field of 32.8 GPa. The static permittivity along that normal is 8.7.", "In a film that its substrate holds in the plane, the transverse coefficient e₃₁,f, which is the charge on its faces for a stretch in the plane, is up to 0.65 C/m² in size, with the film's normal along (x, y, z) = (0.00, −1.00, 0.06). With that normal, e₃₁,f is −0.65 C/m² for a stretch along (x, y, z) = (1.00, 0.00, 0.00), against −0.03 for one across that. Of the −0.65, −0.59 comes from the electrons with the atoms held, and −0.06 from the atoms' shifts, to which the vibration at 353 cm⁻¹ (58% S and 38% Mo, by kinetic energy) gives −0.14. The harvesting figure e₃₁,f²/ε is up to 3.0 GPa, with the normal along (x, y, z) = (0.00, −0.99, 0.11), where the film's relative permittivity is 16.1.", "In size, the largest longitudinal d is 8.3 pC/N, along c. The largest voltage coefficient g of a plate with electrodes on its faces, which is d over the free crystal's permittivity, both along its normal, is 136 mV m/N, along c. The largest shear coefficient of any cut is 8.6 pC/N in size, with the field along (x, y, z) = (0.00, 0.77, 0.63), and the shear in a plane that contains the field. The hydrostatic coefficient, which is the polarisation that an equal pressure on all sides gives, is 7.6 pC/N in size. For a field along the polar axis, in whichever sense gives the larger result, the least of the three principal strain coefficients is −0.3 pC/N. That is no further from zero than its error of 0.8 pC/N, so its sign isn't settled.", "The remaining notes are on the crystal's structure and ground state.", "At its size, the gap in r²SCAN+rVV10 is typically 20 to 40% too narrow, by our tests, and can be under half the real one."]}, "run_times": {"this_property": ["r²SCAN+rVV10 finite-difference Γ-point phonons with their ground state (3 atoms, 338 k-points): 22 s on 4 vCPUs (AMD EPYC).", "r²SCAN DFPT permittivity and Born charges with their ground state (3 atoms, 338 k-points, further k-points of its own for the field's response): 16 s on 4 vCPUs (AMD EPYC).", "r²SCAN+rVV10 single point with Berry-phase polarisation, 5 runs (3 atoms, 10×10×10 k-mesh): 21 to 37 s each on 4 vCPUs (AMD EPYC), summing to 2.6 min.", "Together these used 13 vCPU-minutes."]}}